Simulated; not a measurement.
{"material": "amorphous Ta₀.₆Hf₀.₄O₂.₃ on Ge₇Sn", "family": "amorphous insulators on silicon, germanium and other cubic channels", "design": {"channel": "Ge7Sn", "host": "Ta", "guest": "Hf", "share": 0.4, "nitrogen": 0}, "what": "one cell of amorphous Ta₀.₆Hf₀.₄O₂.₃", "formula": "Hf12Ta18O69", "method": "Quenched from the melt with the learned potential PET-MAD, which also gave the vibrations, and relaxed with its cell in r²SCAN (our DFT code). The gap with vibrations is from one snapshot, so its difference from the gap at rest is noisy. A gap is at Γ. It passes over one filled level for every 20 anions, and up to as many empty ones that are spread over fewer than ten atoms. The optical permittivity is from r²SCAN in VASP.", "check_against_measurements": {"summary": "This method failed its check, against internal photoemission from one group on 12 channels and photoemission from seven groups on silicon. Between channels, a change in the insulator's conduction edge over the channel's valence edge was 0.68 eV off (root mean square), where 0.5 was allowed and predicting no change gives 0.70. A change of insulator was 0.69 eV off for electrons, against 0.64, and 0.87 for holes, against 0.92. Without silica, both were about twice as far off as predicting no change. Against internal photoemission, the conduction edges of insulators other than silica lay 0.5 eV too low on silicon, on average, and 0.5 eV too high on germanium. Barriers for holes were 0.7 eV too high on average, and Al₂O₃'s and HfO₂'s on silicon 0.9 to 2.3 eV too high. Nine of the alloy channels weren't compared, SiGe among them. The channel's gap, which the barrier for electrons subtracts, is unchecked, as are the density, the permittivity and the bonds.", "properties": {}}, "caveats": ["By our own rule, a cell is partly crystallised if its cations' strongest Bragg peak is over half a perfect crystal's. Glassy ones have 0.15 to 0.4 of it, and some lie between.", "The hybrid's gaps of these glasses can miss those of real films by about 2 eV either way. Silica's is 9.9 eV against a measured 8.9 (Afanas'ev and Stesmans, 2000)."], "quench_ps": 13.8, "partly_crystallised": false, "density_g_cm3": 7.54, "optical_permittivity_zz": 4.022, "gap_ev": {"r2scan": 3.964, "hse06": 5.011, "dielectric_dependent_pbe0": 5.767, "dielectric_dependent_pbe0_with_vibrations": 5.575}, "cations": {"Hf": {"anions_around": 6.0, "median_bond_angstrom": 2.105}, "Ta": {"anions_around": 5.778, "median_bond_angstrom": 1.976}}, "largest_force_left_ev_angstrom": 0.039, "structure_from_learned_potential": {"lattice_angstrom": [[11.305, 0.0, 0.0], [0.0, 11.305, 0.0], [0.0, 0.0, 11.305]], "sites_fractional": [["O", 0.0083, 0.5497, 0.6259], ["O", 0.4676, 0.393, 0.1887], ["O", 0.9019, 0.9089, 0.5715], ["Hf", 0.3791, 0.507, 0.2868], ["Hf", 0.6664, 0.6369, 0.3532], ["O", 0.1342, 0.5686, 0.0248], ["Ta", 0.0373, 0.4173, 0.2615], ["Hf", 0.6284, 0.1147, 0.3398], ["O", 0.5253, 0.1632, 0.1938], ["O", 0.2764, 0.2185, 0.1612], ["Ta", 0.8923, 0.0083, 0.9634], ["O", 0.9914, 0.7539, 0.7476], ["O", 0.7198, 0.7684, 0.9543], ["Hf", 0.888, 0.5021, 0.5033], ["O", 0.5224, 0.3, 0.9412], ["O", 0.2232, 0.1975, 0.4207], ["O", 0.3308, 0.6546, 0.1864], ["O", 0.2569, 0.5795, 0.5796], ["O", 0.5627, 0.0648, 0.8173], ["O", 0.6613, 0.2833, 0.7384], ["Ta", 0.1014, 0.2465, 0.5395], ["Ta", 0.2055, 0.0911, 0.8037], ["O", 0.6147, 0.2478, 0.4467], ["O", 0.8645, 0.1373, 0.8655], ["O", 0.018, 0.2429, 0.2548], ["O", 0.832, 0.6664, 0.4712], ["O", 0.948, 0.9186, 0.3304], ["O", 0.7994, 0.749, 0.2535], ["Ta", 0.471, 0.0095, 0.1255], ["O", 0.5252, 0.5177, 0.6092], ["Ta", 0.5111, 0.218, 0.798], ["O", 0.0139, 0.3599, 0.4442], ["Hf", 0.6029, 0.8843, 0.8562], ["O", 0.5142, 0.7452, 0.8085], ["Hf", 0.6326, 0.3705, 0.5654], ["Ta", 0.1197, 0.1843, 0.1125], ["Ta", 0.355, 0.4333, 0.5991], ["O", 0.7992, 0.1245, 0.2953], ["O", 0.8633, 0.3655, 0.8791], ["Ta", 0.7627, 0.9725, 0.6228], ["O", 0.9937, 0.2543, 0.6735], ["O", 0.7357, 0.6798, 0.7183], ["Ta", 0.2738, 0.0542, 0.3532], ["Ta", 0.841, 0.7317, 0.8326], ["Hf", 0.0782, 0.941, 0.5808], ["Ta", 0.126, 0.6641, 0.6325], ["O", 0.0837, 0.3412, 0.0786], ["O", 0.7836, 0.914, 0.794], ["O", 0.7934, 0.1264, 0.6457], ["O", 0.9687, 0.0762, 0.0987], ["O", 0.6219, 0.758, 0.4727], ["O", 0.5, 0.5868, 0.3719], ["O", 0.8077, 0.3852, 0.6195], ["O", 0.7561, 0.9763, 0.0378], ["O", 0.1324, 0.0582, 0.2439], ["O", 0.6742, 0.998, 0.4751], ["Ta", 0.1869, 0.6926, 0.1222], ["Hf", 0.5564, 0.6904, 0.6498], ["O", 0.3396, 0.9661, 0.2103], ["O", 0.4402, 0.0386, 0.4098], ["Ta", 0.2359, 0.4984, 0.8875], ["O", 0.1848, 0.8302, 0.6762], ["O", 0.715, 0.4769, 0.4339], ["O", 0.1356, 0.1457, 0.9472], ["O", 0.2083, 0.9469, 0.4503], ["O", 0.2145, 0.3401, 0.6165], ["O", 0.3634, 0.4112, 0.438], ["O", 0.4218, 0.7827, 0.579], ["O", 0.2656, 0.9485, 0.8482], ["O", 0.9777, 0.5519, 0.3515], ["O", 0.1061, 0.4159, 0.8498], ["O", 0.0089, 0.1028, 0.4666], ["O", 0.6038, 0.8966, 0.6597], ["O", 0.9243, 0.4707, 0.149], ["O", 0.3167, 0.3995, 0.0011], ["O", 0.4114, 0.1144, 0.0115], ["O", 0.1939, 0.8074, 0.0037], ["Hf", 0.9727, 0.4584, 0.9789], ["Ta", 0.4163, 0.2836, 0.077], ["O", 0.17, 0.0998, 0.6341], ["O", 0.0776, 0.7335, 0.2313], ["O", 0.3403, 0.1872, 0.7936], ["O", 0.3495, 0.4784, 0.7727], ["Ta", 0.843, 0.2658, 0.7493], ["O", 0.6006, 0.948, 0.2344], ["Ta", 0.9576, 0.0771, 0.3064], ["Hf", 0.5159, 0.8965, 0.4961], ["O", 0.0686, 0.7591, 0.5017], ["Hf", 0.6824, 0.813, 0.1321], ["O", 0.1896, 0.4731, 0.2586], ["O", 0.9696, 0.8546, 0.9435], ["O", 0.8983, 0.6057, 0.9194], ["O", 0.0553, 0.982, 0.7775], ["Hf", 0.9474, 0.7403, 0.3566], ["O", 0.4669, 0.3014, 0.6428], ["O", 0.6005, 0.6778, 0.1889], ["O", 0.1832, 0.6577, 0.8127], ["Ta", 0.1244, 0.8315, 0.8464], ["O", 0.5278, 0.8892, 0.0219]]}, "structure_after_r2scan": {"lattice_angstrom": [[11.202, 0.091, -0.347], [0.091, 11.523, 0.237], [-0.347, 0.237, 11.111]], "sites_fractional": [["O", 0.0231, 0.5566, 0.6327], ["O", 0.4799, 0.3641, 0.2051], ["O", 0.9075, 0.9159, 0.5885], ["Hf", 0.3942, 0.4945, 0.2797], ["Hf", 0.6829, 0.6311, 0.348], ["O", 0.1244, 0.567, 0.0151], ["Ta", 0.0377, 0.4186, 0.2627], ["Hf", 0.6299, 0.1377, 0.3446], ["O", 0.5387, 0.1451, 0.1766], ["O", 0.2833, 0.2124, 0.1852], ["Ta", 0.8893, 0.0005, 0.9648], ["O", 0.9909, 0.7388, 0.7703], ["O", 0.7017, 0.7686, 0.946], ["Hf", 0.9033, 0.4971, 0.5089], ["O", 0.516, 0.286, 0.9411], ["O", 0.2249, 0.1983, 0.4368], ["O", 0.3465, 0.6442, 0.1802], ["O", 0.2639, 0.5947, 0.5919], ["O", 0.5572, 0.0667, 0.803], ["O", 0.6599, 0.287, 0.7374], ["Ta", 0.1022, 0.2404, 0.5508], ["Ta", 0.2073, 0.0867, 0.8197], ["O", 0.6217, 0.2648, 0.4471], ["O", 0.8385, 0.1307, 0.8714], ["O", 0.0136, 0.2441, 0.2543], ["O", 0.8474, 0.6607, 0.4682], ["O", 0.9704, 0.9234, 0.3522], ["O", 0.8042, 0.7605, 0.2493], ["Ta", 0.4618, 0.0008, 0.1223], ["O", 0.5195, 0.525, 0.6109], ["Ta", 0.5067, 0.2196, 0.7884], ["O", 0.0133, 0.3568, 0.4458], ["Hf", 0.5887, 0.886, 0.8357], ["O", 0.4938, 0.7584, 0.7805], ["Hf", 0.633, 0.3866, 0.5653], ["Ta", 0.1221, 0.1904, 0.1161], ["Ta", 0.3488, 0.4433, 0.6018], ["O", 0.7958, 0.1276, 0.2821], ["O", 0.8748, 0.3464, 0.8872], ["Ta", 0.7625, 0.977, 0.6223], ["O", 0.9913, 0.2499, 0.6789], ["O", 0.7252, 0.6961, 0.7116], ["Ta", 0.2841, 0.074, 0.3508], ["Ta", 0.8315, 0.7297, 0.8391], ["Hf", 0.078, 0.941, 0.5397], ["Ta", 0.1318, 0.6747, 0.647], ["O", 0.0914, 0.3495, 0.0902], ["O", 0.7759, 0.9188, 0.7965], ["O", 0.7868, 0.1302, 0.64], ["O", 0.9726, 0.0797, 0.0965], ["O", 0.6338, 0.7496, 0.4595], ["O", 0.5226, 0.56, 0.3687], ["O", 0.8092, 0.3966, 0.6331], ["O", 0.7657, 0.9615, 0.0555], ["O", 0.1338, 0.0645, 0.2482], ["O", 0.6863, 0.0028, 0.457], ["Ta", 0.1866, 0.6654, 0.1365], ["Hf", 0.5454, 0.7017, 0.6273], ["O", 0.3375, 0.9649, 0.2155], ["O", 0.4581, 0.0654, 0.3958], ["Ta", 0.2365, 0.4969, 0.8893], ["O", 0.1518, 0.8473, 0.6894], ["O", 0.7322, 0.4741, 0.433], ["O", 0.1496, 0.1691, 0.9533], ["O", 0.2325, 0.9607, 0.4512], ["O", 0.2114, 0.3445, 0.6173], ["O", 0.3436, 0.4285, 0.4355], ["O", 0.4249, 0.7936, 0.522], ["O", 0.2641, 0.9422, 0.862], ["O", 0.9826, 0.5509, 0.3494], ["O", 0.1038, 0.42, 0.8474], ["O", 0.0075, 0.1104, 0.46], ["O", 0.6022, 0.9002, 0.6331], ["O", 0.9188, 0.4663, 0.1473], ["O", 0.3195, 0.4, 0.0184], ["O", 0.3844, 0.1135, 0.0145], ["O", 0.1842, 0.7893, 0.017], ["Hf", 0.9728, 0.4569, 0.975], ["Ta", 0.4194, 0.273, 0.0799], ["O", 0.1483, 0.0849, 0.6506], ["O", 0.0887, 0.732, 0.2398], ["O", 0.3378, 0.1802, 0.7826], ["O", 0.3492, 0.458, 0.7819], ["Ta", 0.8407, 0.26, 0.7515], ["O", 0.5788, 0.9145, 0.246], ["Ta", 0.9553, 0.0813, 0.2956], ["Hf", 0.5328, 0.8948, 0.4404], ["O", 0.078, 0.7636, 0.4996], ["Hf", 0.6726, 0.8082, 0.1233], ["O", 0.1838, 0.4977, 0.2436], ["O", 0.9484, 0.8347, 0.9548], ["O", 0.8676, 0.5902, 0.919], ["O", 0.0456, 0.9952, 0.8533], ["Hf", 0.9558, 0.7398, 0.3519], ["O", 0.4636, 0.3086, 0.6322], ["O", 0.6138, 0.6611, 0.1776], ["O", 0.2054, 0.6559, 0.8165], ["Ta", 0.107, 0.8367, 0.8651], ["O", 0.5224, 0.8977, 0.009]]}, "run_times": ["r²SCAN and HSE06 on the channel's crystal in our DFT code (8 atoms): 55 s on 16 vCPUs (Intel Xeon).", "melt, quench and vibrations of the glass with PET-MAD, 6 runs (99 atoms): 2,014 to 2,420 s each on 4 vCPUs (AMD EPYC).", "r²SCAN relaxation of the glass in our DFT code, 6 runs (99 atoms): 110 to 450 s each on 16 vCPUs (AMD EPYC, Intel Xeon).", "levels of the glass in our DFT code, once with HSE06 and twice with dielectric-dependent PBE0, 6 runs (99 atoms): 310 to 580 s each on 16 vCPUs (AMD EPYC, Intel Xeon).", "melt and quench of the insulator on the channel with PET-MAD, 10 runs (236 atoms): 723 to 1,510 s each on 16 vCPUs (AMD EPYC).", "r²SCAN relaxation of the stack in our DFT code, 10 runs (236 atoms): 329 to 1,243 s each on 16 vCPUs (Intel Xeon)."]}